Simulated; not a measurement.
{"material": "CuPd(110) on LaScO₃(100) (orthorhombic perovskite structure)", "family": "metal films on oxides and halides", "design": {"metal": "CuPd(110)", "substrate": "LaScO3(100)"}, "interface": "CuPd(110) on LaScO₃(100) (orthorhombic perovskite structure)", "metal_structure": "caesium chloride", "model": "A clean film on a clean face, at 0 K. It is strained to a common cell with at least six of its atoms to a layer, and never to a smaller one or a multiple of that, even where the two lattices match, so it usually meets the face at many different sites. The work of adhesion is the work to part them, or twice the metal's surface energy if that is less. The contact angle follows from it by the Young–Dupré equation.", "method": "r²SCAN+rVV10 with PAW at 450 eV, in the DFT code. The learned potential PET-MAD searched for the face's reconstruction and the film's placing, and DFT relaxed the lowest that it found, with the ceramic's lower half held and the film's outer layers rigid. There is no dipole correction. Each material's crystal and surface energy, and an insulator's band edges, were calculated once beforehand, and aren't among this design's timed runs.", "check_against_measurements": {"summary": "The work of adhesion was compared with published wetting, mostly read at second hand (Harding 1970, Ogino 1973, Li 1992, Gladkikh 2015, and others). Nearly all is of liquid drops, whose works were divided by 0.78, the median ratio of the liquids' measured tensions to the calculated surface energies. On 46 pairs, changes were 0.73 J/m² off, against 0.84 for predicting none, but changes of substrate alone were no better than predicting none, and Fe, Co and Ni on silica came out about 1 J/m² too low. So the least change is supported only for a change of metal. A single contact angle, fitted to all pairs, does better, at 0.60. Pairs that reacted in the laboratory were left out, though some are allowed here, such as Ti on MgO. The angle was not scored, and the height and the barrier are unchecked. Three pairs that were found later, on Y₂O₃ and BaTiO₃, were missed by 0.4 to 0.6 J/m², and leave those figures nearly as they are. Only 16 of the listed crystals were compared, so the rest are unchecked, as are films of Sb, Bi and compounds.", "properties": {"work of adhesion": {"bar": "missed, with an error in a change of 0.73 J/m² where at most 0.45 was allowed, and 73% of signs right where 80% were needed", "least_change_taken_as_resolved": "0.8 J/m²"}}, "failed": {"a work of adhesion's change between two substrates": "an error in a change of 0.68 J/m², against a bar of 0.45 and 0.60 for predicting no change"}}, "known_limit": "The work to part is the strained film's, while the metal's surface energy is the unstrained one. The contact angle, the cap on the work of adhesion and any interface energy therefore mix the two, and may be biased where the strain changes the film's area by over 5%, as it does in this cell. The size of that bias wasn't calculated.", "warnings": ["The film is perfectly ordered, and none of its elements is let gather at a face. Its contact angle is only formal."], "work_of_adhesion_J_per_m2": 1.38, "work_to_part_J_per_m2": 1.38, "work_to_part_before_sides_relax_J_per_m2": 1.53, "work_to_part_by_PET_MAD_J_per_m2": 1.0, "given_back_as_sides_relax_J_per_m2": {"film": 0.04, "ceramic": 0.11}, "contact_angle_degrees": 107, "metal_surface_energy_J_per_m2": 1.95, "ceramic_surface_energy_mean_of_both_faces_J_per_m2": 1.45, "first_layer_above_highest_ceramic_atom_angstrom": 2.02, "first_layer_to_nearest_ceramic_atom": {"Cu–O": {"least_angstrom": 1.91, "mean_angstrom": 2.58, "film_atoms": 4, "film_atoms_near_the_least": 2, "near_means_within_angstrom": 0.35}, "Cu–La": {"least_angstrom": 3.49, "mean_angstrom": 3.63, "film_atoms": 4, "film_atoms_near_the_least": 4, "near_means_within_angstrom": 0.35}, "Cu–Sc": {"least_angstrom": 3.2, "mean_angstrom": 3.21, "film_atoms": 4, "film_atoms_near_the_least": 4, "near_means_within_angstrom": 0.35}, "Pd–O": {"least_angstrom": 2.89, "mean_angstrom": 3.11, "film_atoms": 4, "film_atoms_near_the_least": 3, "near_means_within_angstrom": 0.35}, "Pd–La": {"least_angstrom": 2.91, "mean_angstrom": 3.53, "film_atoms": 4, "film_atoms_near_the_least": 1, "near_means_within_angstrom": 0.35}, "Pd–Sc": {"least_angstrom": 3.55, "mean_angstrom": 4.08, "film_atoms": 4, "film_atoms_near_the_least": 2, "near_means_within_angstrom": 0.35}}, "in_the_top_angstrom_of_a_cell_of_the_bare_face": "4 O, 1 La and 2 Sc", "area_angstrom2": 45.7, "film_principal_strains": [-0.0379, -0.0451], "angle_as_laid_between_film_shortest_in_plane_bond_and_face_shortest_repeat_degrees": 54.9, "k_mesh": [5, 3, 1], "electron_barrier_with_HSE06_edges_eV": 2.91, "ceramic_HSE06_gap_on_its_mesh_eV": 5.86, "barrier_range_over_the_middle_atoms_eV": 0.2, "barrier_definition": "The bulk's HSE06 conduction edge, lined up on the electrostatic potential at the slab's middle atoms, less the slab's r²SCAN+rVV10 Fermi level. The range is the span of those atoms' line-ups. That span is between single sites of a thin, relaxed slab, and isn't the mean's error. In 173 test designs the innermost atoms alone moved the mean by at most about 0.25 eV.", "bulk_HSE06_and_r2SCAN_edges_seconds_on_16_CPUs": 309, "crystals": ["LaScO₃ is indexed in Pnma, with a = 5.776 Å, b = 8.071 Å, c = 5.665 Å, as DFT relaxed it. It started from the Crystallography Open Database's entry 1532823, which PET-MAD relaxed first.", "CuPd is indexed in Pm-3m, with a = 2.966 Å, as DFT relaxed it. It started from the Crystallography Open Database's entry 9008813, which PET-MAD relaxed first."], "structure_relaxed_by_PET_MAD": {"cell_angstrom": [[0.0, 5.665, 0.0], [-8.071, 0.0, 0.0], [0.0, 0.0, 30.014]], "elements": ["O", "O", "La", "O", "Sc", "Sc", "O", "La", "O", "O", "O", "O", "La", "O", "Sc", "Sc", "O", "La", "O", "O", "O", "O", "La", "O", "Sc", "Sc", "O", "La", "O", "O", "O", "O", "La", "O", "Sc", "Sc", "O", "La", "O", "O", "Pd", "Pd", "Pd", "Pd", "Cu", "Cu", "Cu", "Cu", "Pd", "Pd", "Pd", "Pd", "Cu", "Cu", "Cu", "Cu", "Pd", "Pd", "Pd", "Pd", "Cu", "Cu", "Cu", "Cu", "Pd", "Pd", "Pd", "Pd", "Cu", "Cu", "Cu", "Cu"], "positions_angstrom": [[-4.155, 0.891, 5.501], [-7.952, 0.891, 5.5], [-2.018, 0.109, 6.211], [-6.054, 3.338, 6.114], [-7.97, 2.668, 6.434], [-4.138, 2.668, 6.433], [-2.018, 2.457, 6.499], [-6.055, 5.635, 6.536], [-3.653, 4.466, 7.526], [-0.382, 4.466, 7.526], [-4.447, 1.719, 8.154], [-7.659, 1.718, 8.153], [-2.019, 2.933, 8.971], [-6.054, 5.099, 9.076], [-8.049, 5.636, 9.234], [-4.059, 5.636, 9.233], [-2.018, 0.529, 9.326], [-6.054, 2.774, 9.602], [-3.618, 3.99, 10.446], [-0.418, 3.99, 10.446], [-4.431, 1.147, 10.99], [-7.672, 1.148, 10.991], [-2.018, 5.612, 11.842], [-6.053, 3.363, 12.002], [-0.012, 2.819, 12.19], [-4.023, 2.818, 12.189], [-2.017, 2.279, 12.371], [-6.053, 0.072, 12.436], [-3.647, 4.573, 13.277], [-0.384, 4.574, 13.276], [-4.421, 1.68, 13.933], [-7.681, 1.679, 13.932], [-2.017, 2.783, 14.861], [-6.052, 5.214, 14.846], [-0.062, 5.572, 15.006], [-3.97, 5.571, 15.005], [-2.016, 0.482, 15.18], [-6.053, 2.873, 15.351], [-3.856, 3.769, 15.953], [-0.176, 3.768, 15.951], [-2.019, 8.254, 18.218], [-6.056, 8.255, 18.231], [-2.02, 5.496, 18.094], [-6.054, 5.462, 18.054], [-4.049, 6.876, 17.913], [0.011, 6.874, 17.912], [-4.018, 9.686, 17.84], [-0.018, 9.689, 17.838], [-4.045, 8.278, 20.188], [-0.006, 8.278, 20.188], [-4.044, 5.422, 20.111], [-0.007, 5.421, 20.112], [-2.026, 6.83, 20.311], [-6.061, 6.817, 20.308], [-2.026, 9.712, 20.29], [-6.061, 9.715, 20.296], [-2.045, 8.267, 22.416], [-6.08, 8.267, 22.416], [-2.045, 5.435, 22.416], [-6.08, 5.435, 22.416], [-4.062, 6.851, 22.416], [-0.027, 6.851, 22.416], [-4.062, 9.683, 22.416], [-0.027, 9.683, 22.416], [-4.062, 8.267, 24.514], [-0.027, 8.267, 24.514], [-4.062, 5.435, 24.514], [-0.027, 5.435, 24.514], [-2.045, 6.851, 24.514], [-6.08, 6.851, 24.514], [-2.045, 9.683, 24.514], [-6.08, 9.683, 24.514]]}, "structure_relaxed_by_DFT": {"cell_angstrom": [[0.0, 5.665, 0.0], [-8.071, 0.0, 0.0], [0.0, 0.0, 30.014]], "elements": ["O", "O", "La", "O", "Sc", "Sc", "O", "La", "O", "O", "O", "O", "La", "O", "Sc", "Sc", "O", "La", "O", "O", "O", "O", "La", "O", "Sc", "Sc", "O", "La", "O", "O", "O", "O", "La", "O", "Sc", "Sc", "O", "La", "O", "O", "Pd", "Pd", "Pd", "Pd", "Cu", "Cu", "Cu", "Cu", "Pd", "Pd", "Pd", "Pd", "Cu", "Cu", "Cu", "Cu", "Pd", "Pd", "Pd", "Pd", "Cu", "Cu", "Cu", "Cu", "Pd", "Pd", "Pd", "Pd", "Cu", "Cu", "Cu", "Cu"], "positions_angstrom": [[-4.155, 0.891, 5.501], [-7.952, 0.891, 5.5], [-2.018, 0.109, 6.211], [-6.054, 3.338, 6.114], [-7.97, 2.668, 6.434], [-4.138, 2.668, 6.433], [-2.018, 2.457, 6.499], [-6.055, 5.635, 6.536], [-3.653, 4.466, 7.526], [-0.382, 4.466, 7.526], [-4.447, 1.719, 8.154], [-7.659, 1.718, 8.153], [-2.019, 2.933, 8.971], [-6.054, 5.099, 9.076], [-8.049, 5.636, 9.234], [-4.059, 5.636, 9.233], [-2.018, 0.529, 9.326], [-6.054, 2.774, 9.602], [-3.618, 3.99, 10.446], [-0.418, 3.99, 10.446], [-4.432, 1.146, 10.989], [-7.677, 1.146, 10.989], [-2.019, 5.609, 11.85], [-6.055, 3.349, 12.049], [-0.019, 2.817, 12.176], [-4.019, 2.817, 12.176], [-2.019, 2.284, 12.337], [-6.055, 0.068, 12.429], [-3.645, 4.544, 13.295], [-0.395, 4.545, 13.294], [-4.403, 1.672, 13.917], [-7.709, 1.673, 13.917], [-2.02, 2.809, 14.822], [-6.056, 5.242, 14.828], [-0.066, 5.582, 15.013], [-3.975, 5.582, 15.014], [-2.021, 0.484, 15.171], [-6.056, 2.886, 15.235], [-3.868, 3.776, 15.95], [-0.173, 3.777, 15.95], [-2.03, 8.26, 18.097], [-6.066, 8.262, 18.135], [-2.03, 5.493, 17.985], [-6.066, 5.472, 17.999], [-4.057, 6.874, 17.936], [-0.004, 6.875, 17.937], [-4.034, 9.694, 17.838], [-0.026, 9.694, 17.838], [-4.049, 8.288, 20.131], [-0.014, 8.288, 20.13], [-4.045, 5.427, 20.086], [-0.018, 5.427, 20.086], [-2.031, 6.841, 20.192], [-6.067, 6.828, 20.204], [-2.031, 9.714, 20.173], [-6.067, 9.721, 20.195], [-2.038, 8.275, 22.328], [-6.073, 8.275, 22.328], [-2.038, 5.443, 22.328], [-6.073, 5.443, 22.328], [-4.056, 6.859, 22.328], [-0.02, 6.859, 22.328], [-4.056, 9.691, 22.328], [-0.02, 9.691, 22.328], [-4.056, 8.275, 24.425], [-0.02, 8.275, 24.425], [-4.056, 5.443, 24.425], [-0.02, 5.443, 24.425], [-2.038, 6.859, 24.426], [-6.073, 6.859, 24.426], [-2.038, 9.691, 24.426], [-6.073, 9.691, 24.426]]}, "run_times": ["search of a film's placings with PET-MAD (72 atoms): 45 s on 16 vCPUs (Intel Xeon).", "r²SCAN+rVV10 relaxation of a slab, 5 runs (32 to 72 atoms): 23 to 280 s each on 16 vCPUs (AMD EPYC, Intel Xeon).", "r²SCAN+rVV10 levels of a slab (72 atoms): 57 s on 16 vCPUs (AMD EPYC)."]}